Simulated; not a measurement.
{"formula": "TaTe4", "space_group": "P4/mcc", "property": "core-level shift in X-ray photoemission", "of": {"line": "Te 3d", "reference": "NiTe₂, in space group 164"}, "method": {"name": "r²SCAN without spin–orbit coupling, with a core electron lifted to the Fermi level on one atom in a supercell of 40 atoms, and the valence electrons relaxed (ΔSCF). Our own script subtracts the reference crystal's result", "program": "VASP 6.6.1", "known_error": "In our tests on 43 lines of metals it missed the measured shifts by 0.3 eV on average, and Pd's and Pt's in intermetallics were about 0.6 too high."}, "notes": ["A positive shift is a higher binding energy than the reference's. The initial-state part is from the level's depth in the ground state, and the screening part is positive where the hole is screened less well than in the reference. Satellites, vibrations and surfaces are left out.", "The level's depth is from the crystal's own cell, and the screening part from two runs of the supercell with the same settings, with the hole and without. There the hole's atom is a species of its own, and the others may have softer PAW files.", "The reference was calculated at its measured structure.", "The remaining notes are on the crystal's structure and ground state.", "A real form can lie above another if it is made at high pressure or temperature. DFT can also misrank two forms, as r²SCAN puts rutile above anatase, and hcp Co above bcc."], "structure": {"cell": {"a": 6.551, "c": 6.859}, "sites": [["Ta", "2a", 0, 0, 0.25], ["Te", "8m", 0.1419, 0.3243, 0]], "relaxed_in": "r²SCAN+rVV10", "starting_structure": "a calculated one from the Materials Project"}, "values": {"binding_energy_from_the_fermi_level_eV": 572.8, "binding_energy_shift_eV": 0.18, "initial_state_part_eV": -0.03, "screening_part_eV": 0.21, "counted_from": "the Fermi level", "reference_counted_from": "the Fermi level"}, "ground_state": {"method": "r²SCAN+rVV10", "program": "our DFT code", "energy_above_hull_meV_per_atom": 17, "magnetic_order": "none"}, "notes_on_the_results": {"notes": ["The remaining notes are on the crystal's structure and ground state.", "The crystal lies 17 meV per atom above another structure of this formula, one from the Materials Project in space group P4/ncc."]}, "run_times": {"this_property": ["VASP, r²SCAN ground state with its core levels, 2 runs: 84 s (10 atoms, 320 k-points) and 87 s (3 atoms, 3,757 k-points) on 16 vCPUs (AMD EPYC).", "VASP, r²SCAN ΔSCF core-level binding energy from a ground state and a core-hole run, 2 runs: 7.0 min (40 atoms, 3×3×3 k-mesh) and 10 min (54 atoms, 25 k-points) on 16 vCPUs.", "Together these used 5.3 vCPU-hours.", "Its runs, timed or not, include those on its reference."]}}